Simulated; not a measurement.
{"formula": "AgAlSiSe4", "space_group": "I-4", "property": "point defect", "of": {"defect": "Se vacancy"}, "method": {"name": "DD-RSH-CAM supercell at one k-point, with the atoms held where r²SCAN+rVV10 left them after a search in PBEsol, and corrected for its size", "program": "VASP 6.6.1, with our DFT code for the band gap and the permittivities, and pydefect 0.10.1 for the correction", "known_error": "Seven anion vacancies' levels were 0.2 eV from measured ones on average."}, "notes": ["Charges from +2 to −2 were calculated, in a supercell of 56 atoms whose images lie 11.5 Å apart. There, at one mean-value k-point, away from Γ, VASP relaxed 13 defect structures with PBEsol, and then, with r²SCAN+rVV10, the best at each charge that the defect held. A relaxation stops, often at its first step in the second functional, once it is predicted to gain under 4 meV more in the first or 8 meV in the second, and that gain is counted. One that runs out of steps may have up to 50 meV left. The size correction (after Kumagai and Oba) uses a static permittivity of 8.5 to 8.7 by axis.", "Only the nearest neighbours are listed, so longer bonds may be left out.", "The remaining notes are on the crystal's structure and ground state.", "r²SCAN+rVV10 puts Cu's and Ag's filled d levels too high, so such a compound's gap is typically 0.6 to 1.1 eV too narrow, and can close."], "values": {"host_band_gap_eV": 3.45, "stable_charges": [2, 0, -1, -2], "transition_levels": [{"charges": "+2/0", "above_valence_band_eV": 0.89, "below_conduction_band_eV": 2.56}, {"charges": "0/-1", "above_valence_band_eV": 2.11, "below_conduction_band_eV": 1.34}, {"charges": "-1/-2", "above_valence_band_eV": 2.78, "below_conduction_band_eV": 0.67}]}, "structure": {"cell": {"a": 5.766, "c": 10.184}, "sites": [["Ag", "2a", 0, 0, 0], ["Al", "2c", 0, 0.5, 0.25], ["Si", "2b", 0, 0, 0.5], ["Se", "8g", 0.2166, 0.2304, 0.6354]], "relaxed_in": "r²SCAN+rVV10", "starting_structure": "a guess, made by putting other elements into a structure that a learned potential had relaxed, and scaling its cell"}, "ground_state": {"method": "r²SCAN+rVV10", "program": "our DFT code", "energy_above_hull_meV_per_atom": 0, "magnetic_order": "none"}, "notes_on_the_results": {"notes": ["VASP then ran DD-RSH-CAM on five of the defect's structures and on the perfect cell, with the atoms held. Those are the states that were stable in r²SCAN or might become so, and the hybrid hasn't tested any other charge. The valence-band top is the perfect cell's highest level, moved by r²SCAN's step from its k-point to the true top, and the gap of 3.5 eV is DD-RSH-CAM's by our DFT code. DD-RSH-CAM's share of exact exchange falls from 100% at short range to 16% at long range, which is the inverse of the crystal's electronic permittivity, and is half way between at 0.4 Å.", "As the Fermi level rises through the gap, the defect's charge goes from +2 to 0, then −1, then −2. (+2/0) lies 0.89 eV above the valence-band top and 2.56 eV below the conduction-band bottom. It takes more than one electron at once (negative U), and there the charge +1 lies 0.46 eV higher. (0/−1) lies 2.11 eV above the valence-band top and 1.34 eV below the conduction-band bottom. (−1/−2) lies 2.78 eV above the valence-band top and 0.67 eV below the conduction-band bottom.", "Counting from the valence-band top, the study from r²SCAN+rVV10's energies, in HSE06's gap of 2.9 eV, has (+2/0) at 0.44 eV; (0/−1) at 1.82 eV; (−1/−2) at 2.49 eV. That puts (+2/0) 2.50 eV, (0/−1) 1.12 eV and (−1/−2) 0.44 eV below HSE06's conduction-band bottom.", "At a charge of +2, one Al atom nearby moves 1.1 Å away from the site, and then has 3 Se at 2.36 Å and 1 Ag at 2.71 Å. At a charge of 0, one Ag atom nearby moves 1.6 Å towards the site, and then has 1 Si at 2.49 Å, 1 Al at 2.67 Å and 2 Se at 2.89 to 3.03 Å. At a charge of −1, with one unpaired electron and 78% of the atoms' spin on one Ag, one Al, one Si and two Se, one Ag atom nearby moves 1.8 Å towards the site, and then has 1 Si at 2.47 Å, 1 Al at 2.58 Å and 1 Se at 2.86 Å. At a charge of −2, one Ag atom nearby moves 1.8 Å towards the site, and then has 1 Si at 2.44 Å, 1 Al at 2.48 Å and 1 Se at 2.92 Å."]}, "run_times": {"this_property": ["Our DFT code, r²SCAN DFPT permittivity and Born charges with their ground state (7 atoms, 5×5×5 k-mesh, further k-points of its own for the field's response): 17 s on 16 vCPUs (AMD EPYC).", "Our DFT code, RPA@r²SCAN dielectric matrix at one q-point with its ground state (7 atoms, 4 k-points, 706 empty bands, 150 eV screening cutoff): 18 s on 16 vCPUs (Intel Xeon).", "Our DFT code, DD-RSH-CAM single point (7 atoms, 4×4×4 k-mesh): 44 s on 16 vCPUs (Intel Xeon).", "Our DFT code, DD-RSH-CAM's screened stand-in single point with band energies (7 atoms, 4×4×4 k-mesh, bands at 4 k-points): 61 s on 16 vCPUs (Intel Xeon).", "Our DFT code, r²SCAN single point, 2 runs (7 atoms): 13 s (245 k-points) and 14 s (4×4×4 k-mesh) on 4 vCPUs (AMD EPYC).", "Our DFT code, r²SCAN single point with band energies, 2 runs (7 atoms, 4×4×4 k-mesh): 12 s (bands at 19 k-points) and 20 s (bands at 63 k-points) on 4 vCPUs (AMD EPYC).", "Our DFT code, HSE06 single point with band energies (7 atoms, 4×4×4 k-mesh, bands at 4 k-points): 25 s on 16 vCPUs (AMD EPYC).", "Our DFT code, r²SCAN single point with band energies (7 atoms, 5×5×5 k-mesh, bands at 4 k-points): 6 s on 4 vCPUs (AMD EPYC).", "Our DFT code, r²SCAN DFPT Γ-point phonons, permittivity and Born charges with their ground state (7 atoms, 5×5×5 k-mesh, further k-points of its own for the field's response): 29 s on 16 vCPUs (Intel Xeon).", "pydefect, finite-size charge corrections, 18 runs: 1 to 3 s each on 4 vCPUs, summing to 42 s.", "Its runs, timed or not, include those on the perfect crystal, and the semilocal search for the defect's structures."]}}